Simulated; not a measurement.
{"formula": "LaCuC", "space_group": "C2/m", "property": "orbital make-up of the electronic states", "method": {"name": "r²SCAN, with Löwdin's projections of the states", "program": "our DFT code", "known_error": "In our tests on 61 crystals, our DFT code and VASP agreed within 0.05 eV on a centre and 1 point on a share nine times in ten, but another choice of orbitals often changes a share by 10 to 60% of itself, and typically moves a centre by 0.1 eV, or by 0.3 for an early metal's d and 0.7 for a metal's p."}, "notes": ["Our DFT code projects the states on free atoms' orbitals, made orthogonal by Löwdin's method, and our own script averages over energy, so counts and shares are approximate.", "A shell's centre is the mean energy of the middle 80% of its filled states, over all its element's atoms, and its marks are the means around their 10% and 90% points. Its count includes its share of the bonds, so a formally empty shell has one too.", "Energies are from the Fermi level, and states are counted down to −12 eV, or −17 for La 5d and C 2p. A shell may have gaps between its marks, so its centre is a mean and needn't be a level. Weight in a distant band can pull a mark far out, and the centre too.", "Densities of states are of both spins, and are converged to about 5%, except beside narrow peaks and in dips. Those at the Fermi level are averaged over about 0.1 eV, so beside a steep edge they take in its tail.", "The rest of the states lies in shells that aren't named, such as most elements' outer s, or in no orbital, as between the atoms. Most metals' empty p shells aren't projected on, so their neighbours' counts and shares take in part of that weight.", "The d shell of La is wide enough to take in part of the neighbours' states, so its weight in the filled states and at the Fermi level can be too high.", "The f shell of La is empty in the free atom, so its count is mixed in from other states, and its weight in the filled states and at the Fermi level depends much on the projection."], "values": {"filled_shells": {"La 5d": {"electrons_per_atom": 2.0, "centre_eV": -2.75, "lower_mark_eV": -6.1, "upper_mark_eV": -0.3}, "La 4f": {"electrons_per_atom": 0.2, "centre_eV": -2.3, "lower_mark_eV": -5.3, "upper_mark_eV": -0.2}, "Cu 3d": {"electrons_per_atom": 9.7, "centre_eV": -3.13, "lower_mark_eV": -3.9, "upper_mark_eV": -2.3}, "C 2p": {"electrons_per_atom": 3.0, "centre_eV": -4.36, "lower_mark_eV": -9.4, "upper_mark_eV": -1.9}}, "states_at_the_fermi_level_per_eV_per_atom": 0.56, "mean_states_per_eV_per_atom_in_ranges_from_the_fermi_level": {"−1.5 to 0 eV": 0.36, "−0.3 to 0 eV": 0.52, "0 to 0.3 eV": 0.61, "0 to 1.5 eV": 0.64}, "shares_at_the_fermi_level_percent": {"La 5d": 54, "C 2p": 13, "La 4f": 6, "Cu 3d": 5, "the rest": 22}, "states_at_the_fermi_level_per_eV_per_atom_of_its_element": {"La 5d": 0.91, "La 4f": 0.1, "Cu 3d": 0.077, "C 2p": 0.21}}, "structure": {"cell": {"a": 7.521, "b": 4.016, "c": 7.728, "beta": 104.04}, "sites": [["La", "4i", 0.0812, 0, 0.288], ["Cu", "4i", 0.3399, 0, 0.0059], ["C", "4i", 0.415, 0, 0.4517]], "relaxed_in": "r²SCAN", "starting_structure": "a calculated one from the Alexandria database"}, "ground_state": {"method": "r²SCAN", "program": "our DFT code", "energy_above_hull_meV_per_atom": 28, "magnetic_order": "none"}, "notes_on_the_results": {"notes": ["Within 1.5 eV of the Fermi level the density of states, per eV and atom and averaged over about 0.1 eV, is highest (0.75) at +0.40 eV. Within 1.5 eV of the Fermi level it is lowest (0.25) at the lower end of that range."]}, "run_times": {"this_property": ["Our DFT code, r²SCAN single point with density of states (6 atoms, 500 k-points, 3,249-point k-mesh for the density of states): 29 s on 16 vCPUs (AMD EPYC)."]}}